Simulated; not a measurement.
{"property": "adsorption energy", "adsorbate": "HCl", "adsorbate_name": "hydrogen chloride", "adsorbate_formula": "HCl", "surface": "bare monoclinic ZrO₂(001)", "series": ["Adsorption of the hydrides of Si, P, S and Cl on bare monoclinic ZrO₂(001), changing the element", "Adsorption of the hydrogen halides on bare monoclinic ZrO₂(001), changing the halogen", "Adsorption of HCl on monoclinic ZrO₂(001), changing how the surface is ended"], "definition": "The energy of the slab with one adsorbate, less those of the relaxed clean slab and the free adsorbate, so that a negative one means binding. It has no zero-point, thermal or spin–orbit term.", "method": "Plane-wave PAW DFT, with a dipole correction and Gaussian smearing of 0.01 eV, extrapolated to none. r²SCAN+rVV10 relaxed the slabs at a cutoff of 570 eV with the Γ point. rev-vdW-DF2, RPBE-D3, HSE06-D3 and ωB97M-V are self-consistent single points on those structures, at 510 eV (570 for ωB97M-V). D3 is the dftd3 library's, with zero damping for RPBE and Becke–Johnson damping for HSE06. The free adsorbate is in a box, at Γ. The DFT code's cutoffs are the middle of a smooth edge, and its single points have its search for lower electronic states. The slab's runs have no spin, and that with the adsorbate was tested for a magnetic state.", "slab": "The slab was cut from the bulk crystal, with 4 trilayers, of which the lowest is held. Its back is bare and relaxed. Its cell has 64 O and 32 Zr, and one adsorbate on one side, which is 0.93 per nm².", "search": "The learned potential PET-MAD with D3 proposed poses from 80 starts and 24 further moves, and a second search proposed other sites for a product. DFT took a few steps in 19 trials, and went on to relax 13. The search was for the whole molecule, and didn't look for its reactions, whose products may lie much lower. Starts were put in contact, so a barrier may lie between the gas and a structure here.", "known_errors": "Against 25 measured energies of small molecules on bare MgO, TiO₂ and ZnO, r²SCAN+rVV10 passed our check. It missed them by 0.12 eV on average (20% of their mean), always binding too strongly, and changes between like cases by 0.08 eV (23%). The other methods' errors in the energies were 9% in rev-vdW-DF2, 17% in RPBE-D3, 24% in HSE06-D3 and 19% in ωB97M-V. None of those adsorbates split or took the slab's atoms, so this case counts as unchecked. In 76 adsorptions of molecules on silicon and, less often, its oxide and nitride, mostly weak ones, the mean differences from our values corrected to CCSD(T) were 8% (0.05 eV) for r²SCAN+rVV10, 10% for rev-vdW-DF2, 12% for ωB97M-V, 15% for RPBE-D3 and 17% for HSE06-D3. In 70 random cases, two searches that were at least as thorough as this one differed by over 0.05 eV in five (by up to 1.2 eV, or about 50%), and in a sixth only one of them found a minimum with the molecule whole. So a lower structure is missed in a few per cent or more. In 25 cases, 1.3 to 2 times the area moved the energy by 0.02 eV on average (1%), and 0.19 at most. In 27 cases on nine crystalline faces, a slab half as thick again moved it by 0.01 eV on average (1%) and 0.08 at most, but on rutile TiO₂(110) the thickness moved it by up to 0.3 eV (12%).", "notes": ["The energies here count from a higher, metastable form."], "outcome": "No start stayed whole when DFT relaxed it, even one that began with no bond to the surface, so there is no value for the whole adsorbate. The rest is for the lowest product of those starts or of the same at other sites, which needn't be the lowest that there is.", "energy_of_that_product_eV": {"r²SCAN+rVV10": -2.91, "rev-vdW-DF2": -2.57, "RPBE-D3": -2.34, "HSE06-D3": -3.09, "ωB97M-V": -3.02}, "agreement": "The 5 functionals agree on the sign. They span 0.75 eV, or 26% of r²SCAN+rVV10's value.", "in_r²SCAN+rVV10": {"geometry": {"about": "A bond here is a distance within 0.4 Å of the sum of two covalent radii, or 0.3 Å with H.", "binding": "It is split into Cl (bonded to the surface's Zr) and H (bonded to the surface's O). Within the adsorbate 1 Cl–H bond opened. Within the slab 1 Zr–O bond opened and 1 Zr–O bond formed.", "bonds_to_the_surface": {"adsorbate Cl to surface Zr (which had bonds to 5 O)": {"ang": [2.45], "bond_index_ICOBI": [0.74]}, "adsorbate H to surface O (which had bonds to 2 Zr)": {"ang": [0.96], "bond_index_ICOBI": [0.76]}}, "hydrogen_bonds_ang": [{"surface O–H···Cl": 2.41}], "height_of_its_lowest_Cl_over_the_outermost_O_ang": 1.0, "largest_move_in_the_slab_but_for_H_ang": {"O": 2.05}, "shortest_distance_to_its_periodic_images_ang": 7.87}, "rVV10's_term_within_the_whole_eV": -0.19, "bader_charges_e": {"net_on_the_adsorbate's_atoms": -0.09, "at_its_closest_bonds_before_and_after": {"adsorbate Cl": [-0.29, -0.71], "surface Zr (which had bonds to 5 O)": [2.61, 2.56], "adsorbate H": [0.29, 0.62], "surface O (which had bonds to 2 Zr)": [-1.3, -1.31]}}, "dipole_of_the_free_adsorbate_debye": 1.12, "shift_of_the_vacuum_level_on_adsorption_eV": 0.32, "other_relaxed_structures": [{"binding": "It is split into Cl (bonded to the surface's Zr) and H (bonded to the surface's O). Within the adsorbate 1 Cl–H bond opened. Within the slab 2 Zr–O bonds opened and 2 Zr–O bonds formed.", "energy_from_the_same_zero_eV": -2.76}], "structure": {"about": "In Å, from the slab's nearest atom, with z along the outward normal.", "cell_ang": [[10.255, 0.0, 0.0], [0.0, 10.464, 0.0], [0.0, 0.0, 27.0]], "adsorbate": ["Cl -2.99 0.08 0.80", "H -0.59 0.33 0.69"], "nearest_atoms_of_the_slab": ["O 0.00 0.00 0.00", "Zr -3.85 1.56 -0.96", "O 0.34 2.77 -0.13", "Zr -0.44 -1.58 -1.31", "Zr 1.46 1.29 -0.99", "O -4.40 -0.08 -2.13", "O -4.85 -2.66 -0.14", "O 0.92 -0.27 -2.35", "O -4.98 2.81 -0.05", "O 0.47 -2.95 -0.17", "O -2.37 2.63 -1.70", "O -2.22 -2.50 -1.66", "O -1.58 -0.41 -2.93", "Zr -5.93 -1.29 -1.25"]}}, "orbital_levels_from_the_vacuum_eV": {"about": "A thin slab's edges differ from a thick crystal's, and may be those of either face. An empty level within 1.2 eV of the vacuum is left out.", "r²SCAN+rVV10": {"clean_slab_over_the_whole_zone": {"highest_filled": -7.34, "lowest_empty": -3.36}, "free_adsorbate": {"highest_filled": -8.34}, "with_the_adsorbate_on_the_mesh": {"highest_filled": -7.6, "lowest_empty": -3.68, "shares_of_those_on_the_adsorbate": [0.0, 0.0]}}, "HSE06": {"clean_slab_over_the_whole_zone": {"highest_filled": -8.05, "lowest_empty": -2.99}, "free_adsorbate": {"highest_filled": -9.09}, "with_the_adsorbate_on_the_mesh": {"highest_filled": -8.33, "lowest_empty": -3.33, "shares_of_those_on_the_adsorbate": [0.0, 0.0]}}}, "runs_below": "They are those on the slab with its adsorbate, and any that ran out of memory. The references' had like inputs, and are left out with their warnings. The first steps were stopped after six on purpose, which the DFT code can call a failure.", "run_times": ["search for poses with the learned potential PET-MAD-S 1.6.0 and D3 (98 atoms): 403 s on 16 vCPUs (Intel Xeon).", "r²SCAN+rVV10 first steps from several poses in the DFT code, 6 runs (98 atoms): 124 to 284 s each on 8 vCPUs (AMD EPYC).", "r²SCAN+rVV10 relaxation, 12 runs (98 atoms): 113 to 459 s each on 8 vCPUs (AMD EPYC, Intel Xeon).", "relaxations with a learned potential, and not DFT (98 atoms): 37 s on one shared H100.", "r²SCAN+rVV10 single point, 2 runs (98 atoms): 147 to 261 s each on 8 vCPUs (AMD EPYC).", "rev-vdW-DF2 and RPBE single points (98 atoms): 41 s on 8 vCPUs (AMD EPYC).", "HSE06 single point (98 atoms): 14 s on one H200.", "ωB97M-V single point (98 atoms): 22 s on one H200."]}